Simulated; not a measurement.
{"formula": "BaCaIr2Si2", "space_group": "P4mm", "property": "Bader charges", "method": {"name": "r²SCAN+rVV10, with Bader's analysis of the density", "program": "our DFT code", "known_error": "In our tests on over 100 crystals, our DFT code's and VASP's mean charges of an element differed by 0.01 e in the median, and by about 0.3 e at most, in perchlorates, where our DFT code's match a calculation with all the electrons."}, "notes": ["Sites are numbered by element in the order of the structure's list, and are given only where an element's atoms differ by 0.05 e or more.", "A Bader charge is not an oxidation state: in a salt it's usually smaller, and in an alloy it also counts how the atoms share the space.", "Our own script averages the atoms' charges, and gives any maximum of the density on a bond between two like atoms of a non-metal or metalloid to those atoms.", "Electrons between the atoms, as in an electride, count as an atom's unless the density has a maximum there.", "The values leave out spin–orbit coupling."], "caution": "The crystal's structure or ground state is in some doubt; see the notes after the results.", "structure": {"cell": {"a": 4.091, "c": 8.419}, "sites": [["Ba", "1a", 0, 0, 0], ["Ca", "1b", 0.5, 0.5, 0.3781], ["Ir", "2c", 0.5, 0, 0.6549], ["Si", "1a", 0, 0, 0.5048], ["Si", "1b", 0.5, 0.5, 0.8011]], "relaxed_in": "r²SCAN+rVV10", "starting_structure": "a calculated one from the Open Quantum Materials Database"}, "values": {"mean_charges_e": {"Ba": 1.04, "Ca": 1.26, "Ir": -1.54, "Si": 0.39}, "charges_of_unlike_sites_e": {"Si1": 0.32, "Si2": 0.45}, "mean_basin_volumes_Å3": {"Ba": 32.9, "Ca": 18.5, "Ir": 22.4, "Si": 22.4}}, "ground_state": {"method": "r²SCAN+rVV10", "program": "our DFT code", "energy_above_hull_meV_per_atom": 30, "magnetic_order": "ferromagnetic", "kind_of_order_is_decided_in_this_method": false}, "notes_on_the_results": {"notes": ["The remaining notes are on the crystal's structure and ground state.", "The magnetic order is undecided, since no order with opposed spins was tried. DFT often gives a metal weak moments that the real one lacks, so this one's may not be real."]}, "run_times": {"this_property": ["Our DFT code, r²SCAN+rVV10 single point with Bader charges, 2 runs (6 atoms, 576 k-points, spin-polarised): 1.9 to 2.1 min each on 4 vCPUs (AMD EPYC)."]}}